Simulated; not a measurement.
{"material": "amorphous SiO₂/largely crystalline HfO₂ with an oxide layer of In, at 3.6×10¹⁴ cations/cm²", "family": "thinner and thicker dipole layers between amorphous silica and largely crystalline hafnia", "design": {"dopant": "In", "codopant": null, "share": 50, "cations": 4}, "added_cations_1e14_per_cm2": {"In": 3.63}, "method": "Learned potentials made this structure. NEP89 quenched the two films, and PET-MAD relaxed them, and then, with every mass set to 25 u, melted the middle of the stack at 5000 K, held it at 3200 K for 4.5 ps, cooled it to 1400 K in 9 ps and then to 100 K, and relaxed it. r²SCAN at 500 eV (PAW, Γ point, dipole correction) then relaxed it for up to 12 steps, towards 0.12 eV/Å. Atoms tagged 0 stayed where the potentials put them, and those tagged 2 moved as one body. The undoped stacks' and crystalline oxides' values were calculated beforehand in the DFT code, with the same PAW files. A threshold shift is the vacuum step of a blank, which is the same stack with a layer of HfO₂, less this stack's. The blank's layer has as many cations as this one. What HSE06 adds to the blank is taken from a blank with eight. No cell was tested for whether bonds still join the silica to the hafnia.", "check_against_measurements": "At this dose the method failed its check. With La, Al and Y, mean shifts from the blank were 0.165 V off, where predicting no shift gives 0.166, though the three came out in the measured order. From the stack with no layer, which wasn't the check's zero, they were 0.05 V off. The measured values were interpolated or scaled from other doses, and the other elements and quantities are unchecked at this one. No measured shift was compared for In.", "limits": "There is no silicon channel, gate metal or fixed charge, and the layer was put at the interface by hand. The potentials have no explicit long-range electrostatics. PET-MAD's energies favour large dipoles more than r²SCAN's do, so it probably exaggerates differences between layers. The slab's free faces can set its gap. The melt's height is fixed by an assumed volume for each oxide, which the added thickness mostly repeats.", "note": "This is one small glass. Its step scatters from glass to glass by 0.6 to 1.2 V, depending on the layer, so only the mean of many is a prediction. A state's shares are as the DFT code divides it among the atoms, and another division would give other shares.", "zero_of_the_shifts": "The blank only adds HfO₂ to HfO₂, which should shift nothing, yet its vacuum step lies 0.21 ± 0.05 V from that of the stack with no layer, for an unknown cause. So the zero of these shifts is unsure by about that much, and those from the blank were mostly more negative than the measured ones. This layer's mean shift is negative from the blank and positive from the stack with no layer, so the calculation doesn't show which way it moves a threshold.", "threshold_shift_of_all_cells_V": {"mean": -0.152, "standard_error": 0.062, "cells": 127, "mean_from_the_stack_with_no_layer": 0.06}, "r2SCAN": {"vacuum_step_hafnia_less_silica_eV": -0.992, "slab_gap_eV": 2.447, "highest_filled_state_shares": {"O": 0.93, "Si": 0.0, "Hf": 0.06, "In": 0.01}, "lowest_empty_state_shares": {"O": 0.46, "Si": 0.03, "Hf": 0.02, "In": 0.48}, "threshold_shift_V": 0.306, "largest_force_left_eV_per_angstrom": 0.11, "dopants": {"In": {"effective_coordination_number": 4.62, "oxygen_bond_angstrom": 2.139, "share_of_its_oxygens_on_Si": 0.44, "share_of_its_oxygens_on_Hf": 0.62}}, "Si_O_Si_bridges": 43, "oxygens_on_one_Si": 10, "O_O_bonds": 0}, "structure_from_the_learned_potentials": {"cell_angstrom": [10.5, 10.5, 28.0], "elements": "O O O Si O Si Si Si O O O O O O Si O Si Si O O O O O O Si O Si O O Si Si Si O Si O O O Si Si O O O O O O O O Si O O O Si O Si O O O O O O Si O Si O Si O Si O Si O Si O O O O O O O Hf O O O O O O Hf Hf Hf O Hf O Hf O O Hf O O O O O O O O O O Hf O O Hf O O O O Hf O Hf Hf O O O O Hf O Hf O O Hf O O O Hf Hf O O Hf Hf Hf Hf O Hf Hf O O Hf In O O In In O O O O In", "tags": "1010001111111110011110001100010101011111001110111010111000000010011100001121121121221222111112221212112112221122111122222121122111112122222122211111111111", "positions_angstrom": [[5.216, 9.336, 10.048], [4.009, 0.845, 5.84], [1.194, 2.625, 12.246], [4.506, 9.771, 5.954], [3.148, 3.468, 6.307], [2.521, 4.906, 6.903], [3.449, 5.111, 9.863], [9.279, 2.969, 9.322], [3.832, 7.756, 15.602], [1.962, 5.588, 14.068], [9.085, 2.236, 12.819], [0.012, 9.119, 12.249], [2.807, 2.633, 14.744], [0.284, 7.618, 14.606], [7.511, 5.198, 14.457], [4.399, 2.02, 8.2], [7.486, 9.611, 6.146], [4.344, 2.381, 9.782], [8.248, 4.751, 13.031], [2.831, 2.072, 10.286], [8.115, 7.845, 12.622], [7.993, 0.663, 6.005], [10.472, 0.589, 6.389], [8.596, 8.468, 5.732], [5.818, 1.495, 12.153], [5.672, 7.419, 11.741], [9.773, 7.464, 6.288], [3.448, 8.718, 5.243], [9.188, 4.302, 8.417], [1.587, 2.998, 10.727], [3.411, 1.947, 6.902], [6.592, 7.544, 13.032], [0.634, 7.739, 5.398], [0.076, 2.396, 13.416], [2.069, 1.305, 7.56], [2.476, 10.194, 12.021], [10.389, 6.534, 12.27], [9.532, 7.875, 11.841], [1.014, 6.794, 13.452], [8.341, 3.297, 10.601], [2.666, 6.396, 6.195], [0.243, 10.16, 8.785], [9.302, 8.109, 10.236], [4.598, 3.975, 10.128], [2.43, 4.046, 17.546], [9.349, 5.873, 6.215], [5.446, 1.499, 10.572], [1.578, 8.925, 11.739], [1.376, 8.362, 10.181], [8.902, 1.745, 8.283], [6.542, 2.941, 12.45], [9.834, 4.478, 6.928], [3.759, 6.607, 10.421], [8.083, 3.359, 12.209], [0.298, 2.714, 9.808], [1.863, 9.152, 7.084], [10.144, 7.732, 7.864], [6.03, 9.548, 5.373], [9.42, 3.087, 6.123], [0.948, 4.583, 7.077], [9.185, 1.55, 6.683], [3.348, 5.159, 8.261], [4.979, 7.695, 10.333], [7.209, 9.273, 7.709], [2.166, 7.961, 5.969], [6.813, 0.38, 12.763], [0.026, 8.582, 9.232], [6.206, 6.105, 13.778], [1.078, 0.036, 7.445], [4.611, 9.432, 7.552], [5.838, 8.989, 8.507], [5.655, 7.423, 8.895], [2.188, 7.686, 12.692], [4.042, 4.665, 15.494], [1.652, 4.317, 22.704], [8.655, 9.773, 15.484], [5.871, 1.111, 15.546], [4.091, 0.808, 22.754], [6.924, 2.544, 18.563], [7.986, 4.229, 18.315], [1.687, 2.57, 20.748], [5.943, 9.464, 16.977], [1.651, 0.817, 22.701], [6.904, 7.811, 22.705], [0.368, 0.777, 19.131], [5.529, 4.311, 21.231], [0.28, 4.314, 21.229], [8.197, 6.06, 22.329], [0.398, 6.168, 16.902], [4.406, 0.568, 17.164], [5.738, 0.68, 19.085], [1.445, 5.978, 18.564], [5.622, 4.406, 19.174], [4.094, 4.31, 22.755], [5.528, 0.809, 21.232], [9.341, 0.813, 22.757], [0.382, 9.347, 16.989], [1.689, 9.562, 20.747], [8.059, 0.911, 18.054], [9.344, 4.312, 22.754], [8.292, 7.77, 17.976], [0.802, 7.829, 19.126], [9.66, 2.565, 20.939], [2.781, 1.174, 18.273], [5.846, 6.086, 17.138], [8.195, 9.56, 22.33], [9.665, 9.565, 20.941], [4.412, 2.56, 20.941], [7.175, 9.637, 18.575], [5.162, 2.665, 17.356], [6.939, 6.062, 20.746], [9.663, 6.062, 20.935], [3.464, 9.266, 18.09], [4.443, 4.603, 17.534], [5.901, 7.839, 19.125], [1.696, 3.948, 15.524], [8.194, 2.562, 22.332], [4.413, 9.559, 20.939], [6.94, 9.556, 20.748], [6.903, 4.314, 22.702], [1.653, 7.81, 22.698], [6.905, 10.231, 14.661], [1.69, 6.058, 20.742], [9.679, 7.6, 16.239], [0.474, 4.311, 19.175], [4.414, 6.06, 20.938], [0.278, 0.815, 21.231], [8.362, 6.268, 15.326], [0.528, 2.376, 16.722], [3.318, 0.146, 15.647], [1.577, 9.689, 18.59], [1.319, 2.5, 18.554], [9.345, 7.81, 22.751], [0.092, 3.655, 14.408], [0.28, 7.811, 21.226], [5.532, 7.809, 21.232], [2.944, 6.059, 22.327], [2.943, 2.561, 22.33], [4.093, 7.809, 22.755], [7.222, 6.058, 18.604], [2.945, 9.558, 22.329], [6.937, 2.56, 20.749], [6.9, 0.81, 22.702], [4.625, 7.823, 17.356], [5.07, 2.886, 14.778], [6.03, 8.582, 14.095], [3.396, 6.326, 18.167], [2.69, 0.704, 13.794], [3.972, 6.348, 14.27], [6.828, 3.953, 15.177], [0.506, 1.002, 14.156], [2.078, 4.558, 10.565], [4.502, 1.66, 13.083], [10.185, 0.578, 16.078]]}, "structure_after_r2SCAN": {"cell_angstrom": [10.5, 10.5, 28.0], "elements": "O O O Si O Si Si Si O O O O O O Si O Si Si O O O O O O Si O Si O O Si Si Si O Si O O O Si Si O O O O O O O O Si O O O Si O Si O O O O O O Si O Si O Si O Si O Si O Si O O O O O O O Hf O O O O O O Hf Hf Hf O Hf O Hf O O Hf O O O O O O O O O O Hf O O Hf O O O O Hf O Hf Hf O O O O Hf O Hf O O Hf O O O Hf Hf O O Hf Hf Hf Hf O Hf Hf O O Hf In O O In In O O O O In", "tags": "1010001111111110011110001100010101011111001110111010111000000010011100001121121121221222111112221212112112221122111122222121122111112122222122211111111111", "positions_angstrom": [[5.224, 9.331, 10.053], [4.009, 0.845, 5.84], [1.219, 2.541, 12.245], [4.506, 9.771, 5.954], [3.148, 3.468, 6.307], [2.521, 4.906, 6.903], [3.452, 5.1, 9.864], [9.281, 2.965, 9.317], [3.787, 7.672, 15.5], [2.0, 5.546, 13.913], [9.109, 2.144, 12.768], [0.051, 9.108, 12.202], [2.828, 2.665, 14.754], [0.364, 7.614, 14.453], [7.634, 5.164, 14.418], [4.399, 2.02, 8.2], [7.486, 9.611, 6.146], [4.353, 2.373, 9.779], [8.34, 4.676, 12.986], [2.838, 2.062, 10.268], [8.153, 7.831, 12.57], [7.993, 0.663, 6.005], [10.472, 0.589, 6.389], [8.596, 8.468, 5.732], [5.808, 1.429, 12.133], [5.653, 7.404, 11.761], [9.773, 7.464, 6.288], [3.448, 8.718, 5.243], [9.188, 4.302, 8.417], [1.596, 2.973, 10.736], [3.411, 1.947, 6.902], [6.653, 7.484, 13.007], [0.634, 7.739, 5.398], [0.08, 2.33, 13.41], [2.069, 1.305, 7.56], [2.484, 10.21, 12.003], [10.426, 6.515, 12.152], [9.567, 7.872, 11.793], [1.071, 6.757, 13.312], [8.316, 3.253, 10.578], [2.666, 6.396, 6.195], [0.243, 10.16, 8.785], [9.308, 8.134, 10.203], [4.605, 3.967, 10.126], [2.573, 4.097, 17.406], [9.349, 5.873, 6.215], [5.469, 1.493, 10.545], [1.613, 8.937, 11.686], [1.405, 8.366, 10.129], [8.902, 1.745, 8.283], [6.578, 2.858, 12.475], [9.834, 4.478, 6.928], [3.773, 6.593, 10.417], [8.114, 3.287, 12.193], [0.298, 2.728, 9.816], [1.863, 9.152, 7.084], [10.144, 7.732, 7.864], [6.03, 9.548, 5.373], [9.42, 3.087, 6.123], [0.948, 4.583, 7.077], [9.185, 1.55, 6.683], [3.348, 5.159, 8.261], [4.99, 7.69, 10.338], [7.209, 9.273, 7.709], [2.166, 7.961, 5.969], [6.726, 0.266, 12.749], [0.037, 8.587, 9.216], [6.336, 6.02, 13.694], [1.078, 0.036, 7.445], [4.611, 9.432, 7.552], [5.838, 8.989, 8.507], [5.655, 7.423, 8.895], [2.248, 7.663, 12.576], [4.195, 4.714, 15.296], [1.833, 4.355, 22.51], [8.686, 9.687, 15.402], [6.01, 1.181, 15.454], [4.272, 0.846, 22.56], [7.07, 2.598, 18.341], [8.156, 4.252, 18.134], [1.868, 2.608, 20.553], [6.084, 9.47, 16.753], [1.832, 0.855, 22.506], [7.085, 7.849, 22.511], [0.511, 0.812, 18.944], [5.71, 4.349, 21.037], [0.461, 4.352, 21.034], [8.378, 6.098, 22.134], [0.588, 6.159, 16.694], [4.542, 0.605, 17.014], [5.965, 0.706, 18.875], [1.619, 6.012, 18.387], [5.799, 4.452, 18.966], [4.275, 4.348, 22.561], [5.709, 0.847, 21.038], [9.522, 0.851, 22.562], [0.47, 9.406, 16.834], [1.87, 9.6, 20.552], [8.262, 0.936, 17.744], [9.525, 4.35, 22.56], [8.446, 7.792, 17.842], [0.95, 7.858, 18.921], [9.841, 2.603, 20.744], [2.896, 1.194, 18.074], [5.986, 6.141, 16.953], [8.376, 9.598, 22.136], [9.846, 9.603, 20.747], [4.593, 2.598, 20.747], [7.324, 9.608, 18.379], [5.256, 2.702, 17.242], [7.12, 6.1, 20.551], [9.844, 6.1, 20.741], [3.628, 9.298, 17.953], [4.582, 4.649, 17.314], [6.064, 7.906, 18.925], [1.671, 4.004, 15.439], [8.375, 2.6, 22.137], [4.594, 9.597, 20.744], [7.121, 9.594, 20.553], [7.084, 4.352, 22.507], [1.834, 7.848, 22.504], [6.903, 10.132, 14.678], [1.871, 6.096, 20.548], [9.833, 7.632, 16.105], [0.622, 4.366, 18.996], [4.595, 6.098, 20.744], [0.459, 0.853, 21.037], [8.49, 6.254, 15.261], [0.539, 2.48, 16.656], [3.51, 0.094, 15.498], [1.721, 9.73, 18.389], [1.47, 2.553, 18.397], [9.526, 7.848, 22.557], [0.088, 3.646, 14.325], [0.462, 7.849, 21.032], [5.713, 7.847, 21.037], [3.126, 6.097, 22.133], [3.124, 2.599, 22.135], [4.274, 7.847, 22.561], [7.36, 6.065, 18.411], [3.126, 9.596, 22.135], [7.118, 2.598, 20.554], [7.082, 0.848, 22.507], [4.73, 7.845, 17.159], [5.172, 2.917, 14.635], [6.052, 8.459, 14.109], [3.578, 6.35, 18.043], [2.663, 0.753, 13.778], [4.012, 6.38, 14.054], [6.96, 3.927, 15.167], [0.486, 0.988, 14.229], [2.093, 4.537, 10.585], [4.474, 1.691, 13.007], [10.003, 0.682, 16.198]]}, "run_times": ["melt and quench of 2 cells with the learned potential PET-MAD, 64 runs (154 atoms): 1,990 to 5,156 s each on 4 vCPUs (AMD EPYC, Intel Xeon).", "r²SCAN relaxation, 127 runs (154 atoms): 94 to 569 s each on 16 vCPUs (AMD EPYC, Intel Xeon).", "HSE06 single point, 4 runs (154 atoms): 332 to 412 s each on 16 vCPUs (AMD EPYC)."]}